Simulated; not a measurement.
{"material": "amorphous Zr₄₁Hf₃₇La₂₂ oxide", "nominal_atomic_percent": {"Hf": 12.8, "La": 7.61, "O": 65.4, "Zr": 14.19}, "how_its_cells_were_made": "The learned potential PET-MAD-S 1.6 cooled 6 melts of about 101 atoms (starting temperature 4200 to 4500 K) at 93 to 300 K/ps, with its pressure corrected to DFT's, to 45% of their starting temperature, and then to 300 K in a few ps. VASP, in r²SCAN+rVV10 without spin, then relaxed each glass's atoms and volume at 0 K. Springs kept the hot anions from pairing. So fast a quench leaves more disorder than a real glass has, and the composition may really crystallise or unmix.", "cell": "Number 3 of 6. One cell's values scatter about the glass's.", "atoms_in_the_cell": {"Hf": 13, "La": 8, "O": 68, "Zr": 15}, "structure": {"method": "A learned potential's quench, last relaxed in r²SCAN+rVV10 by our DFT code.", "cubic_cell_side_angstrom": 11.148, "positions_angstrom": {"Hf": [[8.13, 8.7, 6.64], [0.23, 4.84, 5.19], [2.29, 6.91, 7.78], [6.63, 3.18, 7.37], [3.21, 8.64, 10.71], [9.14, 2.17, 3.39], [1.73, 3.29, 2.69], [4.78, 0.98, 9.56], [2.94, 9.35, 4.91], [11.09, 8.44, 5.93], [10.55, 8.79, 9.45], [5.13, 9.61, 7.66], [4.5, 3.29, 1.22]], "La": [[7.57, 3.34, 10.78], [7.55, 4.96, 3.98], [4.57, 6.8, 2.22], [9.42, 5.57, 8.57], [6.73, 10.84, 1.31], [1.85, 10.89, 8.46], [1.01, 7.47, 2.7], [2.97, 3.54, 7.27]], "O": [[3.02, 6.63, 9.67], [3.04, 2.0, 9.19], [9.71, 4.01, 4.17], [1.99, 8.15, 6.25], [3.46, 4.27, 10.78], [10.04, 9.45, 0.19], [5.39, 5.9, 4.31], [2.09, 1.18, 3.3], [3.43, 4.35, 2.55], [9.6, 7.39, 7.02], [3.09, 7.81, 3.67], [6.15, 10.16, 9.42], [10.4, 4.12, 6.84], [0.35, 10.74, 1.91], [3.45, 8.77, 8.47], [0.95, 1.81, 7.14], [1.43, 4.33, 9.14], [5.73, 4.8, 0.67], [9.04, 0.4, 2.16], [8.47, 9.26, 8.61], [2.18, 10.92, 6.02], [5.83, 8.8, 2.6], [0.48, 6.85, 8.98], [1.17, 0.69, 10.9], [2.73, 2.19, 1.07], [6.9, 5.93, 9.62], [7.15, 7.71, 5.17], [0.7, 5.04, 3.1], [5.1, 2.56, 6.12], [10.4, 0.95, 4.54], [4.64, 8.54, 5.86], [0.82, 9.5, 4.28], [6.99, 11.08, 3.7], [9.45, 9.52, 5.31], [5.55, 1.79, 0.14], [8.92, 1.09, 7.33], [4.13, 5.9, 7.51], [9.07, 7.37, 10.09], [9.49, 4.59, 10.89], [8.27, 0.82, 10.79], [7.47, 8.73, 0.52], [6.42, 7.84, 7.75], [0.18, 9.38, 7.67], [10.97, 6.59, 0.79], [5.34, 3.82, 8.71], [1.58, 3.22, 4.84], [7.48, 2.52, 4.62], [2.55, 6.97, 0.89], [11.08, 6.77, 4.84], [10.76, 2.36, 9.86], [8.37, 3.45, 8.48], [4.48, 10.74, 4.47], [6.56, 1.5, 8.63], [6.95, 5.02, 6.47], [5.23, 2.16, 2.81], [5.11, 7.58, 10.72], [10.87, 2.6, 2.19], [8.69, 6.02, 2.18], [1.34, 9.07, 10.17], [1.71, 5.4, 6.55], [9.83, 8.49, 2.72], [8.31, 3.33, 1.94], [3.68, 10.72, 10.55], [1.02, 4.19, 0.72], [4.23, 0.18, 7.76], [10.26, 10.96, 9.35], [3.03, 9.48, 1.5], [6.75, 10.23, 6.45]], "Zr": [[2.23, 0.12, 1.42], [4.84, 5.52, 9.9], [1.41, 5.85, 10.69], [10.16, 10.29, 3.42], [10.31, 0.32, 0.2], [10.15, 4.57, 1.6], [5.59, 6.52, 6.19], [8.11, 0.11, 8.86], [6.1, 9.41, 4.4], [9.14, 7.65, 1.05], [1.16, 1.18, 5.13], [1.59, 2.77, 10.45], [7.01, 7.97, 9.83], [5.71, 1.42, 4.5], [10.27, 2.4, 7.92]]}}, "density": {"method": "The volume that VASP's r²SCAN+rVV10 gave after the learned potential's quench.", "known_error": "It was 4% from the measured density (root mean square) in 45 oxide glasses and dense films.", "g_per_cm3": 7.06}, "thermal_conductivity": {"method": "Calculated by the harmonic theory of Allen and Feldman, in r²SCAN+rVV10 without spin, by our plane-wave PAW DFT code. That relaxed the cell's atoms again at its volume, to 0.003 eV/Å, and found its force constants by perturbation theory, at 500 eV and Γ. They were interpolated to 4×4×4 wavevectors, with the long-ranged forces of the Born charges. A mode's diffusivity sums its couplings to the others by the heat flux, and we gave that sum's delta function a Gaussian's standard deviation of 1 meV, which is four spacings of the lower half of the modes. The modes have Bose–Einstein statistics, and the structure is frozen at every temperature. Anharmonicity, the long free paths of sound waves, any electrons' heat and a film's interfaces are left out.", "known_error": "It usually reads low, and it failed its check on films. For about 55 bulk oxide glasses at room temperature, it gave a median 0.8 of the measured value, and 0.65 to 1.1 for eight in ten. About a quarter of those were measured as diffusivities, which we multiplied by our own heat capacities. For 19 oxide and nitride films the median was 0.8 too, but that range was 0.5 to 1.6, and it predicted the changes between one laboratory's films no better than assuming none. In–Zn and In–Ga–Zn oxides read 0.45 to 0.75, and no oxide of Hf or Zr could be checked. Other temperatures are nearly unchecked, and the cold values can be much lower still, as Si₃N₄'s was at 100 K.", "cautions": ["Some of these results are doubtful; see the notes after them."], "at_300_k_w_per_m_k": 0.833, "along_x_y_and_z_at_300_k_w_per_m_k": [0.835, 0.84, 0.825], "by_temperature_w_per_m_k": {"100 K": 0.423, "150 K": 0.583, "200 K": 0.698, "250 K": 0.778, "300 K": 0.833, "400 K": 0.901, "500 K": 0.938, "600 K": 0.959}, "notes_on_the_results": {"cautions": ["In this cell, some interpolated modes away from Γ are imaginary, and are left out."]}}, "dielectric_response": {"method": "Perturbation theory in r²SCAN+rVV10 by our DFT code, on a shifted 2×2×2 mesh, with the ions' part from the harmonic modes at Γ. One soft mode can dominate that part in a cell.", "known_error": "These weren't themselves checked against measurements. In 356 oxide cells both constants were a median 2% above those of a method in VASP, whose static constant erred by about 25% against measured oxides. That one was 1.6 to 1.8 times too high for five of nine films with much La or Zr, and only 0.4 to 0.6 of the four highest measured constants, those of Nb₂O₅, SrTa₂O₆, LaLuO₃ and a bismuth borate.", "electronic_dielectric_constant": 4.45, "static_dielectric_constant": 25.5, "mean_born_charges_e": {"Hf": 5.07, "La": 4.3, "O": -2.56, "Zr": 4.93}}, "notes_on_the_results": {"remarks": ["1 of the 6 melts showed Bragg peaks at first, and ended amorphous only when cooled again, faster."]}, "run_times": ["r²SCAN+rVV10 relaxation, perturbation theory with a field and Allen–Feldman sums in our DFT code (104 atoms): 787 s on 16 vCPUs (AMD EPYC)."]}